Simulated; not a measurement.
{"formula": "Co4(C2O4)(PO4)2·2H2O", "space_group": "P2_1/c", "property": "effective masses", "method": {"name": "r²SCAN+U+rVV10 without spin–orbit coupling or phonons, as the bare bands' conductivity masses, averaged over each edge's carriers at 300 K", "program": "The DFT code and BoltzTraP2 26.3.1"}, "notes": ["A carrier's mass is the harmonic mean over directions.", "The distance to the next band is the least at one k-point, among the states within 0.1 eV of the edge.", "The moments are held in their order, which a real crystal may have lost at 300 K. Another order, even of nearly the same energy, can halve or double a heavy mass.", "Values are capped at 50 mₑ. A heavier mass is only rough, and the interpolation's noise can make it far too light.", "These masses can depend strongly on the U, and with the same U two codes differed by a quarter in one of our tests. Real carriers in such a crystal may hop as small polarons, which are left out.", "Coordinates of k are in the reciprocal axes of the conventional cell.", "The remaining notes are on the crystal's structure and ground state.", "In our tests on oxides, the gap in r²SCAN with a U missed measured ones by 0.5 eV on average, and was about as often too wide as too narrow.", "r²SCAN+U+rVV10 can choose the wrong magnetic order, or give one to a crystal that really has none."], "caution": "Some of these results are doubtful; see the notes after them.", "values": {"electron_mass_mₑ": 13, "electron_masses_by_direction_mₑ": {"along b": 5.5, "at 6° from the normal to the ab plane": 33, "at 6° from a": "over 50"}, "electron_density_of_states_mass_mₑ": 9.7, "effective_density_of_conduction_states_at_300_K_per_cm3": 7.6e+20, "conduction_bottom_at": "zone-boundary point k = (0.5, 0.5, 0)", "distance_to_the_next_conduction_band_of_its_spin_eV": 0.0, "hole_mass_mₑ": 11, "hole_masses_by_direction_mₑ": {"at 5° from a": 8.2, "along b": 9.1, "at 5° from the normal to the ab plane": 27}, "hole_density_of_states_mass_mₑ": 9.8, "effective_density_of_valence_states_at_300_K_per_cm3": 7.7e+20, "valence_top_at": "near k = (0.42, 0.5, −0.26)", "distance_to_the_next_valence_band_of_its_spin_eV": 0.0}, "structure": {"cell": {"a": 7.82, "b": 4.757, "c": 15.297, "beta": 115.85}, "sites": [["Co", "4e", 0.0678, 0.0322, 0.3604], ["Co", "4e", 0.3876, 0.5302, 0.3027], ["H", "4e", 0.1342, 0.7643, 0.0161], ["H", "4e", 0.2903, 0.5273, 0.035], ["C", "4e", 0.4322, 0.1239, 0.9926], ["P", "4e", 0.188, 0.5273, 0.6867], ["O", "4e", 0.0357, 0.6383, 0.5906], ["O", "4e", 0.1445, 0.6731, 0.7671], ["O", "4e", 0.1847, 0.2053, 0.6919], ["O", "4e", 0.211, 0.6684, 0.9879], ["O", "4e", 0.3316, 0.1996, 0.9058], ["O", "4e", 0.3879, 0.6404, 0.7092], ["O", "4e", 0.433, 0.2329, 0.0672]], "relaxed_in": "r²SCAN+U+rVV10 (U = 2.3 eV on Co)", "starting_structure": "a calculated one from the Materials Project"}, "ground_state": {"method": "r²SCAN+U+rVV10", "program": "dft", "energy_above_hull_meV_per_atom": 36, "magnetic_order": "antiferromagnetic"}, "notes_on_the_results": {"notes": ["Electrons, whose edge lies at the zone-boundary point k = (0.5, 0.5, 0): 5.53 mₑ along b, 32.7 at 6° from the normal to the ab plane and 66 at 6° from a, with a harmonic mean of 13.3. Their density-of-states mass, with all bands and valleys, is 9.73 mₑ. At the edge's own wavevector, the next band of its spin lies 0.05 eV higher. Among the states within 0.1 eV of the edge, that vertical distance falls to zero.", "The valence band comes within 0.02 eV of its top at the zone-boundary point k = (0.5, 0.5, 0) too."], "on_the_method": {"known_error": "We have no test on magnets or on bands as narrow as its electrons' and holes', whose masses depend strongly on the functional and the U, and whose real carriers often hop as small polarons."}}, "run_times": {"this_property": ["r²SCAN+U+rVV10 single point with band energies, 7 runs (52 atoms, 80 k-points, spin-polarised): from 48 s (bands at 1 k-point) to 14 min (bands at 160 k-points) on 16 vCPUs, summing to 29 min.", "BoltzTraP2, band interpolation and Boltzmann transport (52 atoms, 24 bands, 155 irreducible k-points): 5 s on 4 vCPUs (AMD EPYC).", "Together these used 7.7 vCPU-hours."]}}